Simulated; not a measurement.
{"series": "Core levels after adsorption of compounds of Al on amorphous SiO₂ with 4.1 Si–CH₃ per nm²", "what_changes": "the ligands", "about": "These values are gathered from the members' own records, and the series may have further members that aren't given here. A pair of members is compared in the methods that have both. The methods disagree on it if two put it in opposite orders, each by more than any stated margin, and it's otherwise too close to tell if one is within that margin. Signs are counted likewise. A percentage is null where the mean size is within the margin. Agreement between methods doesn't show that they're right.", "quantities": [{"quantity": "Al 2p3/2 binding energy from the clean face's vacuum level, in eV", "methods_and_checks": ["Plane-wave PAW DFT in VASP 6.6.1, as the difference of total energies with and without a core hole, corrected on a surface for the hole's periodic images. Each functional takes the same structure, which r²SCAN+rVV10 in our DFT code relaxed, mostly from a learned potential's proposal. Each element's binding energies are tied to one measured line, so the functionals' agreement on their size shows little, and it's their changes between members that test them. The runs have a frozen core, and on our test molecules r²SCAN's 2p shifts of Al, Si, P and S were on average 6 to 7% larger than all-electron PySCF's, by up to 0.6 eV, and some metals' were off by as large a share or more. A small shift whose initial- and final-state parts nearly cancel can be off by a larger one. A member with unlike atoms of an element gives the sort that its note names. Unless the quantity names an element, that atom can be of another element from one member to the next, as the one that binds comes first. Outside metals each face has its own zero, its vacuum level, so a change of binding energy between faces includes that of their potentials, and spectra wouldn't show it as it stands. Members can differ in their site and coverage, and their own records have the known errors."], "members": [{"member": "AlCl3", "note": "2p3/2 of Al in AlCl3, bonded to 3 Cl, and to O of the surface; its sort is unchecked against measurements", "r²SCAN": 80.12, "HSE06": 80.08, "PBEsol": 79.84}, {"member": "AlMe2Cl", "note": "2p3/2 of Al in AlMe2Cl, bonded to 2 C and Cl, and to O of the surface; its sort is unchecked against measurements", "r²SCAN": 78.24, "HSE06": 78.19, "PBEsol": 78.1}, {"member": "AlMe3", "note": "2p3/2 of Al in AlMe3, bonded to 3 C, and to O of the surface; its sort is unchecked against measurements", "r²SCAN": 77.3, "HSE06": 77.23, "PBEsol": 77.21}, {"member": "AlMe2(OiPr)", "note": "2p3/2 of Al in AlMe2(OiPr), bonded to O and 2 C, and to O of the surface; its sort is unchecked against measurements", "r²SCAN": 78.54, "HSE06": 78.48, "PBEsol": 78.38}, {"member": "AlEt3", "note": "2p3/2 of Al in AlEt3, bonded to 3 C, and to O of the surface; its sort is unchecked against measurements", "r²SCAN": 76.97, "HSE06": 76.92, "PBEsol": 76.89}], "agreement": {"margin": 0.1, "all methods": {"on_each_member's_sign": {"agree": 5, "disagree": 0}, "on_each_pair's_order": {"agree": 10, "disagree": 0}}, "HSE06 against r²SCAN": {"on_each_member's_sign": {"agree": 5, "disagree": 0}, "on_each_pair's_order": {"agree": 10, "disagree": 0}, "mean_difference": -0.054, "mean_absolute_difference_as_percent_of_the_mean_size": 0.1, "mean_absolute_difference_in_changes_between_members_as_percent_of_their_mean_size": 0.9}, "PBEsol against r²SCAN": {"on_each_member's_sign": {"agree": 5, "disagree": 0}, "on_each_pair's_order": {"agree": 10, "disagree": 0}, "mean_difference": -0.15, "mean_absolute_difference_as_percent_of_the_mean_size": 0.2, "mean_absolute_difference_in_changes_between_members_as_percent_of_their_mean_size": 6.2}}}, {"quantity": "shift of the named atom's line from the free molecule's, in eV", "methods_and_checks": ["Plane-wave PAW DFT in VASP 6.6.1, as the difference of total energies with and without a core hole, corrected on a surface for the hole's periodic images. Each functional takes the same structure, which r²SCAN+rVV10 in our DFT code relaxed, mostly from a learned potential's proposal. Each element's binding energies are tied to one measured line, so the functionals' agreement on their size shows little, and it's their changes between members that test them. The runs have a frozen core, and on our test molecules r²SCAN's 2p shifts of Al, Si, P and S were on average 6 to 7% larger than all-electron PySCF's, by up to 0.6 eV, and some metals' were off by as large a share or more. A small shift whose initial- and final-state parts nearly cancel can be off by a larger one. A member with unlike atoms of an element gives the sort that its note names. Unless the quantity names an element, that atom can be of another element from one member to the next, as the one that binds comes first. Outside metals each face has its own zero, its vacuum level, so a change of binding energy between faces includes that of their potentials, and spectra wouldn't show it as it stands. Members can differ in their site and coverage, and their own records have the known errors."], "members": [{"member": "AlCl3", "note": "2p3/2 of Al in AlCl3, bonded to 3 Cl, and to O of the surface; counted from free AlCl3's Al bonded to 3 Cl; its sort is unchecked against measurements", "r²SCAN": -2.52, "HSE06": -2.56, "PBEsol": -2.57}, {"member": "AlMe2Cl", "note": "2p3/2 of Al in AlMe2Cl, bonded to 2 C and Cl, and to O of the surface; counted from free AlMe2Cl's Al bonded to 2 C and Cl; its sort is unchecked against measurements", "r²SCAN": -2.21, "HSE06": -2.24, "PBEsol": -2.27}, {"member": "AlMe3", "note": "2p3/2 of Al in AlMe3, bonded to 3 C, and to O of the surface; counted from free AlMe3's Al bonded to 3 C; its sort is unchecked against measurements", "r²SCAN": -2.04, "HSE06": -2.07, "PBEsol": -2.11}, {"member": "AlMe2(OiPr)", "note": "2p3/2 of Al in AlMe2(OiPr), bonded to O and 2 C, and to O of the surface; counted from free AlMe2(OiPr)'s Al bonded to O and 2 C; its sort is unchecked against measurements", "r²SCAN": -0.9, "HSE06": -0.95, "PBEsol": -0.99}, {"member": "AlEt3", "note": "2p3/2 of Al in AlEt3, bonded to 3 C, and to O of the surface; counted from free AlEt3's Al bonded to 3 C; its sort is unchecked against measurements", "r²SCAN": -1.93, "HSE06": -1.96, "PBEsol": -1.98}], "agreement": {"margin": 0.1, "all methods": {"on_each_member's_sign": {"agree": 5, "disagree": 0}, "on_each_pair's_order": {"agree": 10, "disagree": 0}}, "HSE06 against r²SCAN": {"on_each_member's_sign": {"agree": 5, "disagree": 0}, "on_each_pair's_order": {"agree": 10, "disagree": 0}, "mean_difference": -0.036, "mean_absolute_difference_as_percent_of_the_mean_size": 1.9, "mean_absolute_difference_in_changes_between_members_as_percent_of_their_mean_size": 1.4}, "PBEsol against r²SCAN": {"on_each_member's_sign": {"agree": 5, "disagree": 0}, "on_each_pair's_order": {"agree": 10, "disagree": 0}, "mean_difference": -0.064, "mean_absolute_difference_as_percent_of_the_mean_size": 3.3, "mean_absolute_difference_in_changes_between_members_as_percent_of_their_mean_size": 2.8}}}, {"quantity": "Cl 2p3/2 binding energy from the clean face's vacuum level, in eV", "methods_and_checks": ["Plane-wave PAW DFT in VASP 6.6.1, as the difference of total energies with and without a core hole, corrected on a surface for the hole's periodic images. Each functional takes the same structure, which r²SCAN+rVV10 in our DFT code relaxed, mostly from a learned potential's proposal. Each element's binding energies are tied to one measured line, so the functionals' agreement on their size shows little, and it's their changes between members that test them. The runs have a frozen core, and on our test molecules r²SCAN's 2p shifts of Al, Si, P and S were on average 6 to 7% larger than all-electron PySCF's, by up to 0.6 eV, and some metals' were off by as large a share or more. A small shift whose initial- and final-state parts nearly cancel can be off by a larger one. A member with unlike atoms of an element gives the sort that its note names. Unless the quantity names an element, that atom can be of another element from one member to the next, as the one that binds comes first. Outside metals each face has its own zero, its vacuum level, so a change of binding energy between faces includes that of their potentials, and spectra wouldn't show it as it stands. Members can differ in their site and coverage, and their own records have the known errors."], "members": [{"member": "AlCl3", "note": "2p3/2 of Cl in AlCl3, bonded to Al; its sort is unchecked against measurements", "r²SCAN": 203.83, "HSE06": 203.81, "PBEsol": 203.83}, {"member": "AlMe2Cl", "note": "2p3/2 of Cl in AlMe2Cl, bonded to Al; its sort is unchecked against measurements", "r²SCAN": 203.27, "HSE06": 203.23, "PBEsol": 203.27}], "agreement": {"margin": 0.1, "all methods": {"on_each_member's_sign": {"agree": 2, "disagree": 0}, "on_each_pair's_order": {"agree": 1, "disagree": 0}}, "HSE06 against r²SCAN": {"on_each_member's_sign": {"agree": 2, "disagree": 0}, "on_each_pair's_order": {"agree": 1, "disagree": 0}, "mean_difference": -0.03, "mean_absolute_difference_as_percent_of_the_mean_size": 0.0, "mean_absolute_difference_in_changes_between_members_as_percent_of_their_mean_size": 3.6}, "PBEsol against r²SCAN": {"on_each_member's_sign": {"agree": 2, "disagree": 0}, "on_each_pair's_order": {"agree": 1, "disagree": 0}, "mean_difference": 0.0, "mean_absolute_difference_as_percent_of_the_mean_size": 0.0, "mean_absolute_difference_in_changes_between_members_as_percent_of_their_mean_size": 0.0}}}, {"quantity": "shift from the substrate's own line, of a surface atom that the species has changed, in eV", "methods_and_checks": ["Plane-wave PAW DFT in VASP 6.6.1, as the difference of total energies with and without a core hole, corrected on a surface for the hole's periodic images. Each functional takes the same structure, which r²SCAN+rVV10 in our DFT code relaxed, mostly from a learned potential's proposal. Each element's binding energies are tied to one measured line, so the functionals' agreement on their size shows little, and it's their changes between members that test them. The runs have a frozen core, and on our test molecules r²SCAN's 2p shifts of Al, Si, P and S were on average 6 to 7% larger than all-electron PySCF's, by up to 0.6 eV, and some metals' were off by as large a share or more. A small shift whose initial- and final-state parts nearly cancel can be off by a larger one. A member with unlike atoms of an element gives the sort that its note names. Unless the quantity names an element, that atom can be of another element from one member to the next, as the one that binds comes first. Outside metals each face has its own zero, its vacuum level, so a change of binding energy between faces includes that of their potentials, and spectra wouldn't show it as it stands. Members can differ in their site and coverage, and their own records have the known errors."], "members": [{"member": "AlCl3", "note": "1s of surface O bonded to 2 Si, and to Al of the species; its sort is unchecked against measurements", "r²SCAN": 1.13, "HSE06": 1.16, "PBEsol": 1.09}, {"member": "AlMe2Cl", "note": "1s of surface O bonded to 2 Si, and to Al of the species; its sort is unchecked against measurements", "r²SCAN": 0.69, "HSE06": 0.71, "PBEsol": 0.67}, {"member": "AlMe3", "note": "1s of surface O bonded to 2 Si, and to Al of the species; its sort is unchecked against measurements", "r²SCAN": 0.51, "HSE06": 0.52, "PBEsol": 0.49}, {"member": "AlMe2(OiPr)", "note": "2p3/2 of surface Si bonded to 4 O, and to O of the species; its sort is unchecked against measurements", "r²SCAN": 0.31, "HSE06": 0.32, "PBEsol": 0.26}, {"member": "AlEt3", "note": "1s of surface O bonded to 2 Si, and to Al of the species; its sort is unchecked against measurements", "r²SCAN": 0.51, "HSE06": 0.52, "PBEsol": 0.48}], "agreement": {"margin": 0.1, "all methods": {"on_each_member's_sign": {"agree": 5, "disagree": 0}, "on_each_pair's_order": {"agree": 9, "disagree": 0, "too_close_to_tell": 1}}, "HSE06 against r²SCAN": {"on_each_member's_sign": {"agree": 5, "disagree": 0}, "on_each_pair's_order": {"agree": 9, "disagree": 0, "too_close_to_tell": 1}, "mean_difference": 0.016, "mean_absolute_difference_as_percent_of_the_mean_size": 2.5, "mean_absolute_difference_in_changes_between_members_as_percent_of_their_mean_size": 2.7}, "PBEsol against r²SCAN": {"on_each_member's_sign": {"agree": 5, "disagree": 0}, "on_each_pair's_order": {"agree": 9, "disagree": 0, "too_close_to_tell": 1}, "mean_difference": -0.032, "mean_absolute_difference_as_percent_of_the_mean_size": 5.1, "mean_absolute_difference_in_changes_between_members_as_percent_of_their_mean_size": 4.4}}}, {"quantity": "C 1s binding energy from the clean face's vacuum level, in eV", "methods_and_checks": ["Plane-wave PAW DFT in VASP 6.6.1, as the difference of total energies with and without a core hole, corrected on a surface for the hole's periodic images. Each functional takes the same structure, which r²SCAN+rVV10 in our DFT code relaxed, mostly from a learned potential's proposal. Each element's binding energies are tied to one measured line, so the functionals' agreement on their size shows little, and it's their changes between members that test them. The runs have a frozen core, and on our test molecules r²SCAN's 2p shifts of Al, Si, P and S were on average 6 to 7% larger than all-electron PySCF's, by up to 0.6 eV, and some metals' were off by as large a share or more. A small shift whose initial- and final-state parts nearly cancel can be off by a larger one. A member with unlike atoms of an element gives the sort that its note names. Unless the quantity names an element, that atom can be of another element from one member to the next, as the one that binds comes first. Outside metals each face has its own zero, its vacuum level, so a change of binding energy between faces includes that of their potentials, and spectra wouldn't show it as it stands. Members can differ in their site and coverage, and their own records have the known errors."], "members": [{"member": "AlMe2Cl", "note": "1s of C in AlMe2Cl, bonded to 3 H and Al; its sort is unchecked against measurements", "r²SCAN": 287.83, "HSE06": 287.86, "PBEsol": 287.91}, {"member": "AlMe3", "note": "1s of C in AlMe3, bonded to 3 H and Al; its sort is unchecked against measurements", "r²SCAN": 287.61, "HSE06": 287.63, "PBEsol": 287.68}, {"member": "AlMe2(OiPr)", "note": "1s of C in AlMe2(OiPr), bonded to H, O and 2 C; its sort is unchecked against measurements", "r²SCAN": 291.73, "HSE06": 291.79, "PBEsol": 291.67}, {"member": "AlEt3", "note": "1s of C in AlEt3, bonded to 2 H, C and Al; its sort is unchecked against measurements", "r²SCAN": 287.63, "HSE06": 287.66, "PBEsol": 287.73}], "agreement": {"margin": 0.1, "all methods": {"on_each_member's_sign": {"agree": 4, "disagree": 0}, "on_each_pair's_order": {"agree": 5, "disagree": 0, "too_close_to_tell": 1}}, "HSE06 against r²SCAN": {"on_each_member's_sign": {"agree": 4, "disagree": 0}, "on_each_pair's_order": {"agree": 5, "disagree": 0, "too_close_to_tell": 1}, "mean_difference": 0.035, "mean_absolute_difference_as_percent_of_the_mean_size": 0.0, "mean_absolute_difference_in_changes_between_members_as_percent_of_their_mean_size": 1.0}, "PBEsol against r²SCAN": {"on_each_member's_sign": {"agree": 4, "disagree": 0}, "on_each_pair's_order": {"agree": 5, "disagree": 0, "too_close_to_tell": 1}, "mean_difference": 0.0475, "mean_absolute_difference_as_percent_of_the_mean_size": 0.0, "mean_absolute_difference_in_changes_between_members_as_percent_of_their_mean_size": 3.9}}}]}